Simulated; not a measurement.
{"formula": "InGa3N4", "space_group": "Cm", "property": "Seebeck coefficient against doping and temperature", "of": {"carriers": "holes"}, "method": {"name": "Boltzmann equation at a constant relaxation time, on HSE06's bands with spin–orbit coupling, as our own script fitted them to its levels and r²SCAN's", "program": "The DFT code and BoltzTraP2 26.3.1"}, "notes": ["BoltzTraP2 interpolated the bands from 256 k-points that symmetry leaves distinct, and misses further points near the edges by about 1 meV.", "Each mass is that of one parabolic band with as many holes and the same conductivity or Seebeck coefficient.", "The values without an axis are for grains of all orientations side by side. In so low a symmetry the axes are the conductivity's principal ones, which are found anew at each doping and temperature.", "While one sign of carrier conducts, the coefficient depends on how the relaxation time changes with energy, and not on its length. The second set of values has scattering in proportion to the density of states, which in doped crystals missed measurements by more, nearly always falling short, and sometimes had the wrong sign.", "Doping only moves the Fermi level in the static crystal's bands, which is crude at 10²¹ per cm³. Phonon drag and polarons are left out, and whether the crystal can be so doped or so heated isn't calculated.", "The remaining notes are on the crystal's structure and ground state.", "The gap in r²SCAN is typically 20 to 30% too narrow, by our tests."], "caution": "Some of these results are doubtful; see the notes after them.", "structure": {"cell": {"a": 12.063, "b": 3.266, "c": 5.681, "beta": 117.8}, "sites": [["In", "2a", 0, 0, 0], ["Ga", "2a", 0.2459, 0, 0.5812], ["Ga", "2a", 0.4981, 0, 0.5038], ["Ga", "2a", 0.7542, 0, 0.0913], ["N", "2a", 0.1994, 0, 0.1997], ["N", "2a", 0.4265, 0, 0.7427], ["N", "2a", 0.6864, 0, 0.6925], ["N", "2a", 0.9374, 0, 0.2919]], "relaxed_in": "r²SCAN", "starting_structure": "an ordered model of a disordered alloy, made by putting other elements into a structure from the Materials Project or the Crystallography Open Database and relaxing it with the learned potential PET-OMat"}, "values": {"net_doping_per_cm3": [1e+18, 1e+19, 1e+20, 1e+21], "seebeck_coefficient_microvolt_per_K": {"300 K": [522, 327, 159, 82], "600 K": [666, 469, 283, 141], "900 K": [748, 550, 356, 184]}, "seebeck_coefficient_with_scattering_by_density_of_states_microvolt_per_K": {"300 K": [444, 250, 84, 40], "600 K": [562, 365, 180, 76], "900 K": [643, 445, 255, 115]}, "seebeck_coefficient_by_axis_microvolt_per_K": {"best conducting": {"300 K": [499, 304, 134, 73], "600 K": [635, 438, 254, 133], "900 K": [726, 529, 337, 179]}, "second": {"300 K": [572, 376, 200, 86], "600 K": [702, 504, 312, 147], "900 K": [766, 568, 372, 188]}, "third": {"300 K": [562, 367, 193, 90], "600 K": [700, 503, 312, 148], "900 K": [767, 569, 373, 189]}}, "conductivity_over_relaxation_time_1e18_per_ohm_m_s": {"300 K": [0.026, 0.26, 2.2, 17], "600 K": [0.02, 0.2, 1.9, 17], "900 K": [0.018, 0.18, 1.8, 17]}, "conductivity_over_relaxation_time_by_axis_1e18_per_ohm_m_s": {"best conducting": {"300 K": [0.053, 0.51, 4.0, 21], "600 K": [0.032, 0.32, 2.9, 22], "900 K": [0.026, 0.26, 2.5, 22]}, "second": {"300 K": [0.015, 0.15, 1.5, 17], "600 K": [0.016, 0.16, 1.6, 17], "900 K": [0.017, 0.17, 1.7, 17]}, "third": {"300 K": [0.012, 0.12, 1.2, 13], "600 K": [0.012, 0.12, 1.2, 13], "900 K": [0.012, 0.12, 1.3, 13]}}, "fermi_level_below_the_valence_band_top_eV": {"300 K": [-0.09, -0.03, 0.04, 0.18], "600 K": [-0.26, -0.14, -0.01, 0.16], "900 K": [-0.45, -0.27, -0.09, 0.13]}, "conductivity_mass_in_electron_masses": {"300 K": [1.1, 1.1, 1.3, 1.7], "600 K": [1.4, 1.4, 1.5, 1.6], "900 K": [1.5, 1.5, 1.6, 1.6]}, "seebeck_mass_in_electron_masses": {"300 K": [1.2, 1.3, 1.4, 2.8], "600 K": [1.9, 1.9, 2.1, 2.8], "900 K": [2.4, 2.4, 2.5, 2.8]}, "highest_power_factor_over_relaxation_time_1e10_W_per_m_K2_s": {"300 K": 11, "600 K": 34, "900 K": 58}, "doping_at_that_power_factor_per_cm3": {"300 K": 1e+21, "600 K": 1e+21, "900 K": 1e+21}, "seebeck_coefficient_at_that_power_factor_microvolt_per_K": {"300 K": 82, "600 K": 141, "900 K": 184}, "with_a_coefficient_of_at_least_100_microvolt_per_K": {"highest_power_factor_over_relaxation_time_1e10_W_per_m_K2_s": {"300 K": 8.7}, "doping_at_that_power_factor_per_cm3": {"300 K": 5e+20}, "seebeck_coefficient_at_that_power_factor_microvolt_per_K": {"300 K": 101}}, "gap_of_these_bands_eV": 2.19}, "ground_state": {"method": "r²SCAN", "program": "dft", "energy_above_hull_meV_per_atom": 55, "magnetic_order": "none"}, "notes_on_the_results": {"notes": ["The bands are r²SCAN's, corrected by a fit to HSE06's own levels at 66 k-points. Near the edges the fit misses a point that is left out of it by about 2 meV, on average.", "The bands have a gap of 2.19 eV, against a gap of 1.39 eV in r²SCAN with spin–orbit coupling.", "Within 0.3 eV of their top, the valence bands have maxima at Γ (one valley), at Γ (one valley, 0.10 eV lower) and at Γ (one valley, 0.15 eV lower).", "The highest power factor is sought among the dopings of 10¹⁷ to 10²¹ per cm³ that give the coefficient the carriers' own sign, and leave the Fermi level within 0.5 eV of the gap. At 300, 600 and 900 K it is still rising at one of those limits. At 300 K its coefficient is under 100 μV/K in size, so the carriers' own conduction of heat would leave a poor thermoelectric."], "on_the_method": {"known_error": "In our only tests with gaps over 1 eV in r²SCAN, on three oxides and TiCoSb, whose gaps reach 2.2 eV, it fell short of all 14 measured coefficients, typically by a third."}}, "run_times": {"this_property": ["r²SCAN+SOC single point with band energies, 5 runs (8 atoms, 96 k-points): from 9 s (bands at 18 k-points) to 19 s (bands at 137 k-points) on 16 vCPUs (AMD EPYC), summing to 68 s.", "r²SCAN+SOC single point with band energies (8 atoms, 96 k-points, bands at 5 k-points): 15 s on 4 vCPUs (AMD EPYC).", "Gaussian-process model of a hybrid's correction to the bands, 3 runs: 2 to 3 s each on 4 vCPUs (AMD EPYC), summing to 8 s.", "HSE06+SOC single point with band energies, 2 runs (8 atoms, 48 k-points, light settings): 94 s (bands at 20 k-points) and 97 s (bands at 28 k-points) on 16 vCPUs.", "BoltzTraP2, band interpolation and Boltzmann transport (8 atoms, 12 bands, 256 irreducible k-points): 32 s on 4 vCPUs (Intel Xeon).", "BoltzTraP2, band interpolation and search for valleys (8 atoms, 12 bands, 256 irreducible k-points): 28 s on 4 vCPUs (Intel Xeon).", "Together these used 75 vCPU-minutes."]}}